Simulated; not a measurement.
{"subject": "Segregation of Cu in place of Si, at charge 0, to the Σ5 (310)[001] symmetric tilt boundary of Si (diamond)", "series": ["Guests in place of Si at the Σ5 (310)[001] symmetric tilt boundary of Si (diamond), in which the guest or its charge changes", "Cu in place of Si, at charge 0, at the grain boundaries of Si (diamond), in which the boundary changes"], "method": "Plane-wave PAW r²SCAN, at a cutoff of 450 eV, with no spin–orbit coupling, zero-point energy or entropy. The periodic cell has 144 sites and one guest for every 0.94 nm² of the boundary, 10.2 Å from its images. Its size is fixed, and its second boundary is 15.6 Å away. The learned potential PET-MAD proposed forms at the boundary from 39 starts. r²SCAN relaxed 9 of those forms, mostly the likeliest to be lowest, and then 9 distortions of its lowest. The perfect crystal, in a cell of 216 sites, was searched likewise. Throughout, the perfect crystal included, the guest replaces one Si atom. It may prefer another sort of site, which isn't compared here. A guest beside a vacancy wasn't tried, and a large one may lie lower there. Relaxations ran to 0.015 eV/Å, looser than the program's default, on 6 k-points with a Gaussian smearing of 0.01 eV. Each energy is a single point, with a search for lower electronic states, extrapolated to no smearing. The other cells' meshes are about as dense. The other methods are such single points on r²SCAN's lowest structures, scaled to their own volume of Si: HSE06 (360 eV, lengths × 0.999), DD-PBE0 (360 eV, lengths × 1.0024) and PBEsol (360 eV, lengths × 0.9978). DD-PBE0 is the dielectric-dependent hybrid, with 8.5% of exact exchange, from r²SCAN's ε∞ of the crystal. The hybrids' search is the program's lighter one, without its test of stability. Levels are one-electron energies, averaged over the k-points and counted from the perfect crystal's valence edge in the same method. Up to four near the gap are listed, if they lie in it or have a fifth of their weight near the guest. Neighbours are an element's atoms up to 1.25 times as far as its nearest. A segregation energy is a form's energy less that of the guest's lowest form in the perfect crystal, so a negative one means that the boundary binds it. Whether the guest would dissolve or precipitate isn't tested.", "known_errors": "In our tests on 11 cases in semiconductors, twice the area moved the lowest segregation energy by 0.02 eV on average (5% of the mean size, and at most 0.15 eV). Harder searches on other potentials found a form over 0.05 eV lower, in the bulk or at the boundary, in none of 20 random cases.", "lab_check": "Too few measurements could be compared to pass or fail our segregation energies in semiconductors. The mean error of r²SCAN was 0.62 eV for 3 enthalpies in polycrystalline Si (52% of their size, with all of ours too weakly bound). The median of three of our higher-energy boundaries stood for a polycrystal.", "clean_boundary": {"method": "r²SCAN", "crystal": "diamond", "sigma": 5, "disorientation_deg": 36.87, "energy_J_m2": 0.403, "excess_volume_A": 0.14, "work_of_separation_J_m2": 2.89, "roomiest_hole_radius_A": 2.53, "roomiest_hole_radius_in_the_bulk_A": 2.36, "repeat_in_coincidence_cells": 1, "found_by": "A search of 964 trials on interatomic potentials, ranked by the learned PET-MAD, varied the grains' slide, the boundary's number of atoms and its repeat, at the crystal's composition. r²SCAN relaxed the lowest candidates, and this is the lowest of those that ended soundly, or the simplest that ties with it."}, "gap_of_the_perfect_crystal_eV": {"r²SCAN": 0.77, "HSE06": 1.14, "DD-PBE0": 0.99, "PBEsol": 0.47}, "in_the_perfect_crystal": [{"form": "in place of Si", "r²SCAN": {"site_without_the_guest": {"neighbours": "4 Si at a mean 2.36 Å", "Voronoi_volume_A3": 20.2}, "guest_to_neighbours_A": {"Si": [2.32, 2.32, 2.32, 2.32]}, "guest_Voronoi_volume_A3": 19.4, "largest_move_of_the_host_A": 0.04, "guest_Bader_charge_e": -0.32, "guest_Hirshfeld_moment_muB": 0.5, "cell_moment_muB": 3.0, "levels": [{"eV": 0.04, "filling": 1.0, "share_on_the_guest": 0.09, "share_within_3.2_A": 0.25}, {"eV": 0.3, "filling": 0.0, "share_on_the_guest": 0.17, "share_within_3.2_A": 0.47}, {"eV": 0.37, "filling": 0.0, "share_on_the_guest": 0.17, "share_within_3.2_A": 0.46}, {"eV": 0.41, "filling": 0.0, "share_on_the_guest": 0.16, "share_within_3.2_A": 0.45}]}, "HSE06": {"guest_Hirshfeld_moment_muB": 0.51, "levels": [{"eV": 0.02, "filling": 1.0, "share_on_the_guest": 0.07, "share_within_3.2_A": 0.22}, {"eV": 0.62, "filling": 0.0, "share_on_the_guest": 0.16, "share_within_3.2_A": 0.49}, {"eV": 0.69, "filling": 0.0, "share_on_the_guest": 0.16, "share_within_3.2_A": 0.48}, {"eV": 0.72, "filling": 0.0, "share_on_the_guest": 0.16, "share_within_3.2_A": 0.48}]}, "DD-PBE0": {"guest_Hirshfeld_moment_muB": 0.49}, "PBEsol": {"guest_Hirshfeld_moment_muB": 0.35}}], "at_the_boundary": [{"form": "in place of Si, 1.9 Å from the plane", "such_places_per_nm2": 4.27, "r²SCAN": {"site_without_the_guest": {"neighbours": "4 Si at a mean 2.36 Å", "Voronoi_volume_A3": 20.6}, "guest_to_neighbours_A": {"Si": [2.3, 2.3, 2.34, 2.34]}, "guest_Voronoi_volume_A3": 20.2, "largest_move_of_the_host_A": 0.25, "guest_Bader_charge_e": -0.35, "guest_Hirshfeld_moment_muB": 0.16, "cell_moment_muB": 1.0, "levels": [{"eV": 0.04, "filling": 1.0, "share_on_the_guest": 0.16, "share_within_3.2_A": 0.47}, {"eV": 0.37, "filling": 0.0, "share_on_the_guest": 0.16, "share_within_3.2_A": 0.48}, {"eV": 0.53, "filling": 0.0, "share_on_the_guest": 0.18, "share_within_3.2_A": 0.49}, {"eV": 0.66, "filling": 0.0, "share_on_the_guest": 0.17, "share_within_3.2_A": 0.48}], "segregation_energy_eV": -0.65}, "HSE06": {"guest_Hirshfeld_moment_muB": 0.15, "levels": [{"eV": 0.11, "filling": 1.0, "share_on_the_guest": 0.15, "share_within_3.2_A": 0.47}, {"eV": 0.72, "filling": 0.0, "share_on_the_guest": 0.15, "share_within_3.2_A": 0.49}, {"eV": 0.88, "filling": 0.0, "share_on_the_guest": 0.17, "share_within_3.2_A": 0.49}, {"eV": 1.04, "filling": 0.0, "share_on_the_guest": 0.16, "share_within_3.2_A": 0.47}]}, "DD-PBE0": {"guest_Hirshfeld_moment_muB": 0.15}, "PBEsol": {"guest_Hirshfeld_moment_muB": 0.15}}, {"form": "in place of Si, 0.9 Å from the plane", "such_places_per_nm2": 4.27, "r²SCAN": {"site_without_the_guest": {"neighbours": "4 Si at a mean 2.38 Å", "Voronoi_volume_A3": 21.2}, "guest_to_neighbours_A": {"Si": [2.32, 2.33, 2.37, 2.39]}, "guest_Voronoi_volume_A3": 20.4, "largest_move_of_the_host_A": 0.29, "guest_Bader_charge_e": -0.27, "guest_Hirshfeld_moment_muB": 0.15, "cell_moment_muB": 1.0, "levels": [{"eV": -0.3, "filling": 1.0, "share_on_the_guest": 0.11, "share_within_3.2_A": 0.33}, {"eV": 0.01, "filling": 0.0, "share_on_the_guest": 0.16, "share_within_3.2_A": 0.49}, {"eV": 0.59, "filling": 0.0, "share_on_the_guest": 0.16, "share_within_3.2_A": 0.46}, {"eV": 0.66, "filling": 0.0, "share_on_the_guest": 0.16, "share_within_3.2_A": 0.44}], "segregation_energy_eV": -0.46}}, {"form": "in place of Si, 1.0 Å from the plane", "such_places_per_nm2": 4.27, "r²SCAN": {"site_without_the_guest": {"neighbours": "4 Si at a mean 2.35 Å", "Voronoi_volume_A3": 20.0}, "guest_off_that_site_A": 0.34, "guest_to_neighbours_A": {"Si": [2.29, 2.32, 2.34, 2.37]}, "guest_Voronoi_volume_A3": 18.6, "largest_move_of_the_host_A": 0.31, "guest_Bader_charge_e": -0.31, "guest_Hirshfeld_moment_muB": 0.16, "cell_moment_muB": 1.0, "levels": [{"eV": -0.1, "filling": 1.0, "share_on_the_guest": 0.15, "share_within_3.2_A": 0.49}, {"eV": 0.24, "filling": 0.0, "share_on_the_guest": 0.17, "share_within_3.2_A": 0.52}, {"eV": 0.41, "filling": 0.0, "share_on_the_guest": 0.16, "share_within_3.2_A": 0.53}, {"eV": 0.51, "filling": 0.0, "share_on_the_guest": 0.15, "share_within_3.2_A": 0.53}], "segregation_energy_eV": -0.26}}, {"form": "in place of Si, 0.4 Å from the plane", "such_places_per_nm2": 4.27, "r²SCAN": {"site_without_the_guest": {"neighbours": "4 Si at a mean 2.39 Å", "Voronoi_volume_A3": 21.2}, "guest_to_neighbours_A": {"Si": [2.32, 2.33, 2.35, 2.4]}, "guest_Voronoi_volume_A3": 20.7, "largest_move_of_the_host_A": 0.2, "guest_Bader_charge_e": -0.29, "guest_Hirshfeld_moment_muB": 0.16, "cell_moment_muB": 1.0, "levels": [{"eV": -0.27, "filling": 1.0, "share_on_the_guest": 0.12, "share_within_3.2_A": 0.35}, {"eV": 0.01, "filling": 0.0, "share_on_the_guest": 0.16, "share_within_3.2_A": 0.48}, {"eV": 0.39, "filling": 0.0, "share_on_the_guest": 0.17, "share_within_3.2_A": 0.48}, {"eV": 0.5, "filling": 0.0, "share_on_the_guest": 0.17, "share_within_3.2_A": 0.47}], "segregation_energy_eV": -0.22}}, {"form": "in place of Si, 2.7 Å from the plane (the tightest site)", "such_places_per_nm2": 4.27, "r²SCAN": {"site_without_the_guest": {"neighbours": "4 Si at a mean 2.33 Å", "Voronoi_volume_A3": 19.4}, "guest_to_neighbours_A": {"Si": [2.25, 2.3, 2.32, 2.33]}, "guest_Voronoi_volume_A3": 17.9, "largest_move_of_the_host_A": 0.31, "guest_Bader_charge_e": -0.38, "guest_Hirshfeld_moment_muB": 0.16, "cell_moment_muB": 1.0, "levels": [{"eV": -0.05, "filling": 1.0, "share_on_the_guest": 0.15, "share_within_3.2_A": 0.45}, {"eV": 0.3, "filling": 0.0, "share_on_the_guest": 0.16, "share_within_3.2_A": 0.51}, {"eV": 0.52, "filling": 0.0, "share_on_the_guest": 0.15, "share_within_3.2_A": 0.51}, {"eV": 0.6, "filling": 0.0, "share_on_the_guest": 0.15, "share_within_3.2_A": 0.5}], "segregation_energy_eV": -0.21}}, {"form": "in place of Si, 3.6 Å from the plane", "such_places_per_nm2": 4.27, "r²SCAN": {"site_without_the_guest": {"neighbours": "4 Si at a mean 2.36 Å", "Voronoi_volume_A3": 19.8}, "guest_to_neighbours_A": {"Si": [2.27, 2.31, 2.34, 2.39]}, "guest_Voronoi_volume_A3": 18.3, "largest_move_of_the_host_A": 0.3, "guest_Bader_charge_e": -0.33, "guest_Hirshfeld_moment_muB": 0.15, "cell_moment_muB": 1.0, "levels": [{"eV": -0.14, "filling": 1.0, "share_on_the_guest": 0.13, "share_within_3.2_A": 0.4}, {"eV": 0.21, "filling": 0.0, "share_on_the_guest": 0.16, "share_within_3.2_A": 0.49}, {"eV": 0.51, "filling": 0.0, "share_on_the_guest": 0.15, "share_within_3.2_A": 0.51}, {"eV": 0.54, "filling": 0.0, "share_on_the_guest": 0.15, "share_within_3.2_A": 0.5}], "segregation_energy_eV": -0.2}}, {"form": "in place of Si, 2.6 Å from the plane (the roomiest site)", "such_places_per_nm2": 4.27, "r²SCAN": {"site_without_the_guest": {"neighbours": "4 Si at a mean 2.38 Å", "Voronoi_volume_A3": 21.3}, "guest_to_neighbours_A": {"Si": [2.31, 2.32, 2.37, 2.38]}, "guest_Voronoi_volume_A3": 20.5, "largest_move_of_the_host_A": 0.18, "guest_Bader_charge_e": -0.27, "guest_Hirshfeld_moment_muB": 0.11, "cell_moment_muB": 0.67, "levels": [{"eV": -0.21, "filling": 0.8, "share_on_the_guest": 0.12, "share_within_3.2_A": 0.36}, {"eV": -0.03, "filling": 0.2, "share_on_the_guest": 0.15, "share_within_3.2_A": 0.44}, {"eV": 0.3, "filling": 0.0, "share_on_the_guest": 0.18, "share_within_3.2_A": 0.5}, {"eV": 0.38, "filling": 0.0, "share_on_the_guest": 0.18, "share_within_3.2_A": 0.5}], "segregation_energy_eV": -0.14}}], "lowest_form": {"segregation_energy_eV": {"r²SCAN": -0.65, "HSE06": -0.81, "DD-PBE0": -0.72, "PBEsol": -0.6}, "agreement": "The methods agree on the sign. In r²SCAN, HSE06, DD-PBE0 and PBEsol the boundary binds the guest. They span 0.21 eV, or 26% of the largest."}, "structure": {"about": "The lowest form at the boundary, relaxed in r²SCAN, in Å, from the guest outwards. The boundary is normal to z.", "cell": [[5.444, 8.608, 0.0], [-5.444, 8.608, 0.0], [0.0, 0.0, 31.271]], "atoms": "Cu 0.00 0.00 0.00; Si 1.40 -1.60 -0.86; Si -1.43 0.77 -1.63; Si -1.87 -0.33 1.37; Si 1.95 0.91 0.91; Si 0.69 1.74 2.74; Si -0.78 0.02 3.47; Si 0.00 1.61 -3.34; Si -0.01 -3.39 -1.61; Si 2.69 -2.51 0.85; Si -2.72 2.54 -0.72; Si -2.78 -2.45 0.82; Si 2.77 2.50 -0.71; Si -2.79 -0.91 -2.56; Si 2.80 -0.86 -2.58; Si -3.69 1.14 0.93; Si 3.76 -0.52 1.50; Si 1.36 3.31 -2.45; Si -0.30 3.83 2.19; Si 1.49 -3.21 2.74; Si -1.37 -4.26 0.15; Si 1.37 -0.06 -4.26; Si -1.39 -2.63 -3.37; Si -1.38 4.30 0.14; Si 4.16 0.90 -1.76; Si -4.18 -1.84 -0.92; Si 0.54 -1.76 4.36; Si -0.34 -4.73 2.23; Si -0.05 5.02 -1.67; Si -0.01 -1.79 -5.09; Si 2.04 2.48 4.52; Si -2.08 0.74 5.33; Si -1.35 2.53 -5.07; Si 1.37 -5.14 -2.46; Si 4.73 0.02 3.57; Si -4.09 -0.02 -4.29; Si -2.11 4.24 3.70; Si -2.14 -4.35 3.72; Si -3.40 2.50 4.57; Si 1.49 5.42 2.73; Si 3.35 0.75 5.34; Si -0.80 -3.42 5.40; Si 1.93 -0.95 6.14; Si 2.70 4.24 -4.21; Si -2.73 4.26 -4.24; Si -2.69 0.82 -5.98; Si 2.74 0.82 -5.97; Si -1.35 5.96 -3.39; Si -1.35 -0.93 -6.82; Si 1.35 -3.49 -5.98; Si 0.60 3.41 6.17; Si -3.48 -0.95 6.16; Si -0.74 1.66 7.03; Si 0.65 -6.78 2.84; Si -0.80 5.18 5.39; Si 0.00 3.41 -6.82; Si 0.06 -6.85 -3.44; Si -2.15 -2.62 7.13; Si 0.61 -0.06 7.90; Si 1.38 1.69 -7.67; Si 1.36 5.12 -5.96; Si 4.08 -0.93 -6.82; Si -1.36 -6.04 -5.13; Si 0.60 -5.18 6.19; Si 0.58 6.84 4.41; Si 3.28 -2.62 7.11; Si 0.04 -0.06 -8.50; Si 0.00 6.84 -5.11; Si 0.01 8.54 -0.08; Si 2.70 -2.63 -7.72; Si -2.73 -2.63 -7.72; Si -0.01 -5.20 -6.86; Si -4.06 1.68 -7.68; Si -0.77 -1.75 8.81; Si 1.94 4.24 7.93; Si -4.83 -0.05 7.90; Si 1.94 -4.36 7.94; Si -2.12 2.52 8.75; Si -1.38 4.26 -8.55; Si 3.33 2.52 8.76; Si -1.38 -4.34 -8.58; Si 1.37 -1.73 -9.48; Si 1.97 0.81 9.64; Si -0.74 -6.94 7.04; Si -2.72 2.51 -9.42; Si 2.72 2.51 -9.43; Si 0.58 -3.49 9.65; Si -3.48 0.81 9.65; Si -1.32 0.74 -10.22; Si -4.07 -1.73 -9.47; Si -2.12 -0.89 10.53; Si -0.04 -3.42 -10.29; Si 0.57 5.11 9.63; Si -0.77 3.37 10.49; Si 4.13 0.74 -10.22; Si 3.33 -0.90 10.53; Si -0.77 6.86 8.79; Si -0.04 5.17 -10.27; Si 0.61 1.68 11.39; Si -2.68 -0.91 -11.23; Si 2.77 -0.91 -11.24; Si 1.28 3.43 -11.05; Si -0.77 -5.24 10.49; Si 1.94 -2.62 11.35; Si 0.01 1.68 -11.91; Si 0.03 8.55 -8.50; Si -3.51 -2.63 11.34; Si 1.29 -5.17 -11.05; Si -0.75 -0.04 12.25; Si -1.37 -2.70 -12.11; Si 1.85 0.53 -12.89; Si -2.16 4.24 12.18; Si -2.16 -4.36 12.18; Si 4.70 -0.04 12.25; Si 0.60 -1.80 13.10; Si 0.61 -6.93 11.39; Si -3.59 0.53 -12.89; Si -1.37 5.90 -12.10; Si 1.95 2.57 13.15; Si -1.79 2.08 -13.41; Si 2.64 4.13 -12.81; Si -2.80 4.13 -12.81; Si 0.01 -6.92 -11.91; Si -3.50 2.57 13.15; Si 3.66 2.09 -13.41; Si -2.09 0.88 13.96; Si -0.34 -2.22 -14.18; Si -0.81 -3.56 13.90; Si 3.36 0.88 13.96; Si 0.60 6.81 13.10; Si 0.68 -0.18 -14.79; Si -0.80 5.04 13.90; Si 2.04 -0.87 14.73; Si -3.41 -0.87 14.73; Si 1.47 -3.77 -14.71; Si 0.56 3.39 14.91; Si -4.77 -0.18 -14.79; Si 1.47 4.84 -14.71; Si -0.33 6.39 -14.18; Si -0.75 1.60 -15.49; Si 0.56 -5.22 14.91; Si -2.13 -2.62 15.58; Si 3.31 -2.62 15.58; Si -0.75 -7.01 -15.49"}, "run_times": ["relaxations with the learned potential PET-MAD, which propose the guest's sites, 2 runs (144 to 216 atoms): 59 to 78 s each on 16 vCPUs (AMD EPYC, Intel Xeon).", "r²SCAN relaxation, 20 runs (144 to 216 atoms): 87 to 3,587 s each on 8 vCPUs (AMD EPYC).", "r²SCAN relaxation, 2 runs (144 to 216 atoms): 48 s each on one H200.", "r²SCAN relaxation, 3 runs (216 atoms): 1,298 to 4,903 s each on 16 vCPUs (AMD EPYC).", "r²SCAN single point, with a search for lower electronic states, in the DFT code, 2 runs (216 atoms): 15 to 35 s each on one H200.", "r²SCAN band edges of the perfect crystal (2 atoms): 3 s on 16 vCPUs (AMD EPYC).", "HSE06 stresses of the perfect crystal, for its lattice, in the DFT code (2 atoms): 7 s on 16 vCPUs (AMD EPYC).", "HSE06 single point, with a search for lower electronic states, in the DFT code, 4 runs (144 to 216 atoms): 27 to 40 s each on one H100.", "HSE06 band edges of the perfect crystal (2 atoms): 5 s on 16 vCPUs (AMD EPYC).", "r²SCAN electronic permittivity of the perfect crystal (2 atoms): 3 s on 16 vCPUs (AMD EPYC).", "DD-PBE0 stresses of the perfect crystal, for its lattice, in the DFT code (2 atoms): 12 s on 16 vCPUs (AMD EPYC).", "DD-PBE0 single point, with a search for lower electronic states, in the DFT code, 4 runs (144 to 216 atoms): 23 to 32 s each on one H200.", "DD-PBE0 band edges of the perfect crystal (2 atoms): 5 s on 16 vCPUs (AMD EPYC).", "PBEsol stresses of the perfect crystal, for its lattice, in the DFT code (2 atoms): 3 s on 16 vCPUs (AMD EPYC).", "PBEsol single point, with a search for lower electronic states, in the DFT code, 2 runs (216 atoms): 17 to 23 s each on one H200.", "PBEsol band edges of the perfect crystal (2 atoms): 4 s on 16 vCPUs (AMD EPYC).", "r²SCAN relaxation, in which at least one calculation stopped for want of memory: 1,595 s on 8 vCPUs (AMD EPYC).", "r²SCAN single point, with a search for lower electronic states, in the DFT code, 8 runs (144 atoms): 222 to 1,523 s each on 8 vCPUs (AMD EPYC).", "PBEsol single point, with a search for lower electronic states, in the DFT code, 2 runs (144 atoms): 140 to 761 s each on 8 vCPUs (AMD EPYC)."]}